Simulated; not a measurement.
{"formula": "Sr2Pd3P3", "space_group": "Immm", "property": "surface energy and work function", "of": {"face": "(1 0 0)", "termination": "Sr2Pd3P3, with Sr2Pd3P3 at 2.10 Å beneath it as cut"}, "method": {"name": "r²SCAN on a slab", "program": "dft", "known_error": "In our r²SCAN tests, work functions were 0.2 eV too low on average and up to 0.7 (37 faces of 16 crystals), and five elements' mean surface energies within 21% of measurement; compounds' are untested."}, "notes": ["The surface stress is rough: in our test on one face of a metal, it went from 0.8 to 1.9 N/m with the mesh and the thickness.", "The cut breaks 16.5 Sr–P (3.18 to 3.20 Å), 11.0 Sr–Pd (3.25 to 3.28 Å), 8.2 Pd–P (2.43 to 2.51 Å) and 5.5 Pd–Pd (2.99 Å) bonds per nm², for the two new faces together.", "The slab is bare and stoichiometric. A learned potential (PET-OMat) chose its cut and starting positions, from which r²SCAN relaxed it. A reconstruction may have been missed, and no other thickness was tried.", "The remaining notes are on the crystal's structure and ground state.", "A measured crystal that otherwise matches it is reported with a distortion to a lower symmetry, which the calculated one lacks."], "structure": {"cell": {"a": 4.201, "b": 4.242, "c": 34.35}, "sites": [["Sr", "4i", 0, 0, 0.1775], ["Sr", "4j", 0.5, 0, 0.0727], ["Pd", "2a", 0, 0, 0], ["Pd", "2c", 0.5, 0.5, 0], ["Pd", "4j", 0.5, 0, 0.2507], ["Pd", "4j", 0.5, 0, 0.3899], ["P", "4i", 0, 0, 0.2887], ["P", "4i", 0, 0, 0.3544], ["P", "4j", 0.5, 0, 0.46]], "relaxed_in": "r²SCAN", "starting_structure": "a measured one from the Crystallography Open Database", "slab": {"atoms": 80, "thickness_A": 10.5, "surface_cell": {"a": 4.24, "b": 34.35, "gamma": 90.0}}}, "values": {"surface_energy_J_per_m2": 1.13, "work_function_eV": 3.58, "tensile_surface_stress_averaged_over_directions_N_per_m": 0.8, "outer_atoms_move_out_from_slab_middle_A": {"Pd": {"least": -0.21, "greatest": 0.18}, "Sr": -0.01, "P": {"least": -0.04, "greatest": 0.06}}}, "ground_state": {"method": "r²SCAN", "program": "dft", "energy_above_hull_meV_per_atom": 0, "magnetic_order": "none"}, "notes_on_the_results": {"notes": ["The remaining notes are on the crystal's structure and ground state.", "The crystal's relaxation began in space group Pmmm with 32 atoms in the primitive cell, and ended within 0.03 Å of the higher symmetry of space group Immm."]}, "run_times": {"this_property": ["The learned potential PET-OMat, first guess at the structure, which DFT may not use (16 atoms): 8 s on 4 vCPUs (AMD EPYC).", "The learned potential PET-OMat, screening and relaxations of candidate slabs, 3 runs (at most 112 atoms): from 36 s (1 face) to 3.6 min (15 faces) on 16 vCPUs, summing to 5.0 min.", "r²SCAN relaxation in a fixed cell, 3 runs (cell with vacuum): from 2.9 min (64 atoms, 14 k-points, 5 steps) to 4.8 min (80 atoms, 18 k-points, 7 steps) on 16 vCPUs (Intel Xeon), summing to 11 min.", "r²SCAN single point, 6 runs: from 73 s (16 atoms, 806 k-points) to 5.3 min (80 atoms, 26 k-points, cell with vacuum) on 16 vCPUs, summing to 17 min.", "Together these used 8.7 vCPU-hours.", "These runs were for 3 cuts of its faces together."]}}